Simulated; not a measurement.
{"formula": "Y3PdSe2", "space_group": "Fddd", "property": "relaxed structure and formation energy", "method": {"name": "r²SCAN", "program": "dft", "known_error": "On compounds other than oxides and halides in our tests, it missed measured formation enthalpies by 0.06 eV per atom and volumes by 1.6% on average. Its competing phases and elements may have used any of our builds. Put on one zero, their energies agreed within 0.13 meV per atom in nine of ten, but about one magnetic run in fifty ended in another state."}, "notes": ["A learned potential took the relaxation's first steps, and DFT finished it. No distortion of lower symmetry was looked for, except any that an order of spins or orbitals brings, so the crystal may be unstable against one.", "The hull is built from a list of measured and predicted phases of these elements, in the same method. Most of those were relaxed by a learned potential and then loosely by DFT, which in a few left the potential's cell as it was.", "In our tests the cohesive energies of 22 transition metals missed by 0.4 eV per atom on average, and a compound carries its elements' errors in proportion.", "The states at the Fermi level are averaged over about 0.1 eV.", "A label such as Y1 counts that element's sites, in the structure's order.", "The formation energy is relative to hcp Y (ferromagnetic in r²SCAN, unlike the real metal; the moments lower that metal by about 40 meV per Y atom), fcc Pd (ferromagnetic in r²SCAN, unlike the real metal; the moments lower that metal by about 10 meV per Pd atom) and trigonal Se.", "Our list of phases has no other structure of this formula, so none was compared."], "structure": {"origin_choice": 2, "cell": {"a": 8.36, "b": 11.563, "c": 24.234}, "sites": [["Y", "16e", 0.3672, 0.125, 0.125], ["Y", "32h", 0.1192, 0.3674, 0.2106], ["Pd", "16g", 0.125, 0.125, 0.0422], ["Se", "16g", 0.125, 0.125, 0.3773], ["Se", "16g", 0.125, 0.125, 0.5438]], "relaxed_in": "r²SCAN", "before_relaxation": {"source": "a calculated one from the Alexandria database", "space_group": "Fddd", "origin_choice": 2, "cell": {"a": 8.362, "b": 11.618, "c": 24.32}, "sites": [["Y", "16e", 0.3687, 0.125, 0.125], ["Y", "32h", 0.121, 0.3697, 0.2102], ["Pd", "16g", 0.125, 0.125, 0.0419], ["Se", "16g", 0.125, 0.125, 0.3766], ["Se", "16g", 0.125, 0.125, 0.5438]]}}, "values": {"formation_energy_eV_per_atom": -1.621, "energy_above_hull_meV_per_atom": 46, "cohesive_energy_eV_per_atom": 5.21, "band_gap_eV": 0.0, "states_at_fermi_level_per_eV_per_atom": 0.5, "unenhanced_sommerfeld_coefficient_mJ_per_K2_per_mol_of_atoms": 1.19, "density_g_per_cm3": 6.02, "volume_Å3_per_atom": 24.4, "magnetic_order": "none", "dimensions_of_bonding": 3, "is_polar": false, "nearest_neighbours_Å": {"Y–Pd": 2.8, "Y–Se": 2.89}, "neighbours": {"Y1": "2 Pd at 2.85 Å and 4 Se (2 at 2.89 and 2 at 2.92 Å)", "Y2": "2 Pd at 2.80 and 2.84 Å and 4 Se (2 at 2.94, 1 at 2.95 and 1 at 2.98 Å)", "Pd": "6 Y (2 at 2.80, 2 at 2.84 and 2 at 2.85 Å) [octahedron]", "Se1": "6 Y (2 at 2.89, 2 at 2.94 and 2 at 2.95 Å) [SeY₆ octahedron, angles 87 to 93°]", "Se2": "6 Y (2 at 2.92, 2 at 2.94 and 2 at 2.98 Å) [SeY₆ octahedron, angles 86 to 95°]"}, "shortest_distances_of_other_pairs_Å": {"Y–Y": 3.87}, "lowest_mixture_of_other_formulas": [{"formula": "Y6PdSe5", "space_group": "C2/m", "share_of_atoms": 0.8, "formation_energy_eV_per_atom": -1.854, "structure_is_from": "Alexandria"}, {"formula": "YPd", "space_group": "Cmcm", "share_of_atoms": 0.2, "formation_energy_eV_per_atom": -0.921, "structure_is_from": "the Materials Project"}], "energy_above_that_mixture_meV_per_atom": 46}, "notes_on_the_results": {"notes": ["Through its 4 Se, each Y shares edges with 5 Y, and corners with 10 Y (Y–Se–Y 86 to 178°). That count leaves out Pd.", "No lower state came from starting with parallel spins."]}, "run_times": {"relaxation_and_ground_state": ["The learned potential PET-MAD, first guess at the structure, which DFT may not use (24 atoms): 16 s on 4 vCPUs (Intel Xeon).", "r²SCAN single point (24 atoms, 25 k-points, spin-polarised): 42 s on 4 vCPUs (Intel Xeon).", "r²SCAN single point, 4 runs (24 atoms): from 17 s (63 k-points, light settings) to 41 s (144 k-points) on 16 vCPUs (Intel Xeon), summing to 95 s.", "r²SCAN relaxation (24 atoms, 96 k-points, 6 steps): 60 s on 16 vCPUs (Intel Xeon).", "r²SCAN single point with band energies (24 atoms, 96 k-points, bands at 77 k-points): 68 s on 16 vCPUs (Intel Xeon).", "Together these used 63 vCPU-minutes."]}}